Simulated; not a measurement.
{"formula": "CrCuAu6", "space_group": "P4/mmm", "property": "orbital make-up of the electronic states", "method": {"name": "r²SCAN, with Löwdin's projections of the states", "program": "our DFT code", "known_error": "In our tests on 61 crystals, our DFT code and VASP agreed within 0.05 eV on a centre and 1 point on a share nine times in ten, but another choice of orbitals often changes a share by 10 to 60% of itself, and typically moves a centre by 0.1 eV, or by 0.3 for an early metal's d and 0.7 for a metal's p."}, "notes": ["Our DFT code projects the states on free atoms' orbitals, made orthogonal by Löwdin's method, and our own script averages over energy, so counts and shares are approximate.", "A shell's centre is the mean energy of the middle 80% of its filled states, over all its element's atoms, and its marks are the means around their 10% and 90% points. Its count includes its share of the bonds, so a formally empty shell has one too.", "Energies are from the Fermi level, and states are counted down to −12 eV, or −17 for Cr 3d. A shell may have gaps between its marks, so its centre is a mean and needn't be a level. Weight in a distant band can pull a mark far out, and the centre too.", "Densities of states are of both spins, and are converged to about 5%, except beside narrow peaks and in dips. Those at the Fermi level are averaged over about 0.1 eV, so beside a steep edge they take in its tail.", "These states are calculated without spin–orbit coupling, which would split Au 5d.", "The remaining notes are on the crystal's structure and ground state.", "r²SCAN puts the magnetic metals Cr, Fe and Co too low in energy beside many of their compounds, so one that has been made can seem unstable, most of all where that element is among its competing phases.", "r²SCAN can give a metal moments that are too large, or that the real one lacks, and can choose the wrong order."], "caution": "Some of these results are doubtful; see the notes after them.", "structure": {"cell": {"a": 4.078, "c": 7.98}, "sites": [["Cr", "1a", 0, 0, 0], ["Cu", "1b", 0, 0, 0.5], ["Au", "1c", 0.5, 0.5, 0], ["Au", "1d", 0.5, 0.5, 0.5], ["Au", "4i", 0, 0.5, 0.2545]], "relaxed_in": "r²SCAN", "starting_structure": "a calculated one from the Alexandria database"}, "values": {"filled_shells": {"Cr 3d": {"electrons_per_atom": 5.0, "centre_eV": -1.49, "lower_mark_eV": -4.9, "upper_mark_eV": -0.6}, "Cu 3d": {"electrons_per_atom": 9.8, "centre_eV": -2.31, "lower_mark_eV": -4.0, "upper_mark_eV": -1.8}, "Au 5d": {"electrons_per_atom": 9.7, "centre_eV": -4.66, "lower_mark_eV": -6.5, "upper_mark_eV": -2.5}}, "states_at_the_fermi_level_per_eV_per_atom": 0.28, "mean_states_per_eV_per_atom_in_ranges_from_the_fermi_level": {"−1.5 to 0 eV": 0.57, "−0.3 to 0 eV": 0.29, "0 to 0.3 eV": 0.29, "0 to 1.5 eV": 0.31}, "shares_at_the_fermi_level_percent": {"Au 5d": 25, "Cr 3d": 11, "Cu 3d": 2, "the rest": 61}, "states_at_the_fermi_level_per_eV_per_atom_of_its_element": {"Cr 3d": 0.25, "Cu 3d": 0.047, "Au 5d": 0.095}}, "ground_state": {"method": "r²SCAN", "program": "our DFT code", "energy_above_hull_meV_per_atom": 29, "magnetic_order": "ferromagnetic"}, "notes_on_the_results": {"notes": ["Within 1.5 eV of the Fermi level the density of states, per eV and atom and averaged over about 0.1 eV, is highest (1.06) at −0.85 eV. It stays above half of that from −1.23 to −0.58 eV. Within 1.5 eV of the Fermi level it is lowest (0.28) at +0.05 eV.", "The rest of the states lies in shells that aren't named, such as most elements' outer s, or in no orbital, as between the atoms. At the Fermi level it is so large that the named shells are a poor description. Most metals' empty p shells aren't projected on, so their neighbours' counts and shares take in part of that weight."]}, "run_times": {"this_property": ["Our DFT code, r²SCAN single point with density of states (8 atoms, 405 k-points, 2,304-point k-mesh for the density of states, spin-polarised): 35 s on 16 vCPUs (AMD EPYC)."]}}